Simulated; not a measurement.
{"formula": "EuTiO3", "space_group": "Pm-3m", "property": "the elastic constants, and the bulk, shear and Young's moduli", "method": {"name": "small strains, starting from the crystal as relaxed in vdW-DF3-opt2", "program": "VASP 6.6.1", "run_in": "vdW-DF3-opt2", "as_run": ["VASP strained the relaxed crystal, in vdW-DF3-opt2."], "in_general": "The cell is strained slightly along each independent direction, its atoms are relaxed, and the elastic constants are read from the stresses, in the ground state's own method and magnetic order. The moduli are Hill's means for a dense polycrystal at 0 K. They say how a perfect crystal gives at first, and nothing of when it yields or breaks. Our DFT code, VASP or ABINIT gives the forces and stresses, and our own scripts fit the constants to them. Outside our DFT code they also relax the atoms, and they correct VASP's stress for its cutoff.", "caveats": ["The ground state's runs didn't search the filling of the open d or f shell, so a state of lower energy, perhaps with a gap, may have been missed."]}, "notes": ["VASP strained the relaxed crystal, in vdW-DF3-opt2."], "structure": {"cell": {"a": 3.896}, "sites": [["Eu", "1a", 0, 0, 0], ["Ti", "1b", 0.5, 0.5, 0.5], ["O", "3c", 0, 0.5, 0.5]], "relaxed_in": "vdW-DF3-opt2", "starting_structure": "a measured one from the Crystallography Open Database"}, "values": {"bulk_modulus_in_GPa": 189, "shear_modulus_in_GPa": 107, "Young's_modulus_in_GPa": 270}, "notes_on_the_results": {"notes": ["Elastic constants in GPa (atoms relaxed under strains of about 2%): C₁₁ = 356, C₁₂ = 106, C₄₄ = 96.0.", "A polycrystal, by Hill's mean: bulk modulus 189 GPa, shear modulus 107 GPa, Young's modulus 270 GPa, Poisson's ratio 0.26."]}, "run_times": {"this_calculation": ["The learned potential PET-OMat, finite-difference Hessian to precondition DFT's relaxation, 3 runs (10 atoms): 1 s each on 4 vCPUs (Intel Xeon), summing to 3 s.", "VASP, vdW-DF3-opt2 relaxation in a fixed cell for the elastic constants, 3 runs (10 atoms, 11×11×11 k-mesh, spin-polarised, 1 step): 4.5 to 14 min each on 16 vCPUs, summing to 29 min.", "Together these used 7.8 vCPU-hours."]}}